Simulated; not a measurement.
{"formula": "PtSnS4", "space_group": "P2/m", "property": "Seebeck coefficient against doping and temperature", "of": {"carriers": "electrons"}, "method": {"name": "Boltzmann equation at a constant relaxation time, on HSE06's bands with spin–orbit coupling, as our own script fitted them to its levels and r²SCAN's", "program": "The DFT code and BoltzTraP2 26.3.1", "known_error": "In our only tests with gaps over 1 eV in r²SCAN, on three oxides and TiCoSb, whose gaps reach 2.2 eV, it fell short of all 14 measured coefficients, typically by a third."}, "notes": ["BoltzTraP2 interpolated the bands from 614 k-points that symmetry leaves distinct, and misses further points near the edges by about 1 meV.", "Each mass is that of one parabolic band with as many electrons and the same conductivity or Seebeck coefficient.", "The values without an axis are for grains of all orientations side by side. In so low a symmetry the axes are the conductivity's principal ones, which are found anew at each doping and temperature.", "While one sign of carrier conducts, the coefficient depends on how the relaxation time changes with energy, and not on its length. The second set of values has scattering in proportion to the density of states, which in doped crystals missed measurements by more, nearly always falling short, and sometimes had the wrong sign.", "Doping only moves the Fermi level in the static crystal's bands, which is crude at 10²¹ per cm³. Phonon drag and polarons are left out, and whether the crystal can be so doped or so heated isn't calculated.", "The remaining notes are on the crystal's structure and ground state.", "The gap in r²SCAN+rVV10 is typically 20 to 30% too narrow, by our tests."], "caution": "Some of these results are doubtful; see the notes after them.", "structure": {"cell": {"a": 6.223, "b": 3.61, "c": 5.586, "beta": 90.84}, "sites": [["Pt", "1a", 0, 0, 0], ["Sn", "1e", 0.5, 0.5, 0], ["S", "2m", 0.3162, 0, 0.2512], ["S", "2n", 0.1447, 0.5, 0.7693]], "relaxed_in": "r²SCAN+rVV10", "starting_structure": "a calculated one from the Open Quantum Materials Database"}, "values": {"net_doping_per_cm3": [1e+18, 1e+19, 1e+20, 1e+21], "seebeck_coefficient_microvolt_per_K": {"300 K": [-558, -362, -183, -78], "600 K": [-681, -484, -292, -133], "900 K": [-745, -547, -351, -169]}, "seebeck_coefficient_with_scattering_by_density_of_states_microvolt_per_K": {"300 K": [-486, -290, -112, -20], "600 K": [-589, -391, -200, -61], "900 K": [-658, -460, -266, -102]}, "seebeck_coefficient_by_axis_microvolt_per_K": {"best conducting": {"300 K": [-558, -362, -184, -80], "600 K": [-682, -484, -293, -132], "900 K": [-743, -545, -349, -167]}, "second": {"300 K": [-557, -361, -181, -83], "600 K": [-678, -480, -289, -131], "900 K": [-750, -552, -357, -182]}, "third": {"300 K": [-560, -363, -186, -71], "600 K": [-685, -487, -295, -135], "900 K": [-741, -542, -346, -160]}}, "conductivity_over_relaxation_time_1e18_per_ohm_m_s": {"300 K": [0.046, 0.45, 4.3, 35], "600 K": [0.038, 0.38, 3.7, 31], "900 K": [0.032, 0.32, 3.1, 28]}, "conductivity_over_relaxation_time_by_axis_1e18_per_ohm_m_s": {"best conducting": {"300 K": [0.056, 0.56, 5.3, 43], "600 K": [0.046, 0.46, 4.5, 39], "900 K": [0.039, 0.39, 3.8, 34]}, "second": {"300 K": [0.043, 0.42, 4.0, 31], "600 K": [0.034, 0.34, 3.3, 28], "900 K": [0.029, 0.29, 2.8, 25]}, "third": {"300 K": [0.038, 0.38, 3.7, 30], "600 K": [0.033, 0.33, 3.2, 27], "900 K": [0.027, 0.27, 2.7, 24]}}, "undoped_seebeck_coefficient_microvolt_per_K": {"900 K": -154}, "undoped_seebeck_coefficient_with_scattering_by_density_of_states_microvolt_per_K": {"900 K": 130}, "undoped_seebeck_coefficient_by_axis_microvolt_per_K": {"best conducting": {"900 K": 232}, "second": {"900 K": -277}, "third": {"900 K": -731}}, "undoped_conductivity_over_relaxation_time_1e18_per_ohm_m_s": {"900 K": 0.00017}, "undoped_conductivity_over_relaxation_time_by_axis_1e18_per_ohm_m_s": {"best conducting": {"900 K": 0.00024}, "second": {"900 K": 0.00014}, "third": {"900 K": 0.00013}}, "undoped_carriers_of_each_sign_per_cm3": {"900 K": 2900000000000000.0}, "fermi_level_above_the_conduction_band_bottom_eV": {"300 K": [-0.1, -0.04, 0.03, 0.16], "600 K": [-0.27, -0.15, -0.03, 0.14], "900 K": [-0.47, -0.29, -0.11, 0.1]}, "conductivity_mass_in_electron_masses": {"300 K": [0.62, 0.62, 0.65, 0.81], "600 K": [0.75, 0.75, 0.77, 0.9], "900 K": [0.89, 0.89, 0.9, 1.0]}, "seebeck_mass_in_electron_masses": {"300 K": [1.7, 1.7, 1.8, 2.7], "600 K": [2.1, 2.2, 2.2, 2.6], "900 K": [2.3, 2.3, 2.4, 2.4]}, "highest_power_factor_over_relaxation_time_1e10_W_per_m_K2_s": {"300 K": 21, "600 K": 55, "900 K": 79}, "doping_at_that_power_factor_per_cm3": {"300 K": 9e+20, "600 K": 9e+20, "900 K": 1e+21}, "seebeck_coefficient_at_that_power_factor_microvolt_per_K": {"300 K": -82, "600 K": -140, "900 K": -169}, "with_a_coefficient_of_at_least_100_microvolt_per_K": {"highest_power_factor_over_relaxation_time_1e10_W_per_m_K2_s": {"300 K": 20}, "doping_at_that_power_factor_per_cm3": {"300 K": 5e+20}, "seebeck_coefficient_at_that_power_factor_microvolt_per_K": {"300 K": -101}}, "gap_of_these_bands_eV": 1.82}, "ground_state": {"method": "r²SCAN+rVV10", "program": "dft", "energy_above_hull_meV_per_atom": 7, "magnetic_order": "none"}, "notes_on_the_results": {"notes": ["The bands are r²SCAN's, corrected by a fit to HSE06's own levels at 67 k-points. Near the edges the fit misses a point that is left out of it by about 8 meV, on average.", "The bands have a gap of 1.82 eV, against a gap of 1.28 eV in r²SCAN with spin–orbit coupling.", "Within 0.3 eV of their bottom, the conduction bands have minima at a point near k = (0.22, 0.26, −0.18) (4 valleys), at the zone-boundary point k = (0.5, 0, −0.5) (one valley, 0.08 eV higher) and at the zone-boundary point k = (0, 0.5, 0) (one valley, 0.12 eV higher). Here k is in the reciprocal axes of the conventional cell. Valleys with a barrier of under 15 meV between them count as one.", "The undoped values hang on the gap, and the coefficient above all on the assumption that electrons and holes have the same relaxation time. At 900 K the two sets disagree even in its sign, so the bands alone don't settle it. At 900 K they hold only for a perfect crystal, since a real one's defects can outnumber so few carriers. At 900 K the coefficient can be tens of μV/K off, since the sums count no state over 18 kT from the Fermi level. At 300 and 600 K the gap is too wide for the sums to give them.", "The highest power factor is sought among the dopings of 10¹⁷ to 10²¹ per cm³ that give the coefficient the carriers' own sign, and leave the Fermi level within 0.5 eV of the gap. At 900 K it is still rising at one of those limits. At 300 K its coefficient is under 100 μV/K in size, so the carriers' own conduction of heat would leave a poor thermoelectric.", "The remaining notes are on the crystal's structure and ground state.", "The crystal's relaxation moved far from the starting structure."]}, "run_times": {"this_property": ["r²SCAN single point, 2 runs (6 atoms): 6 s (72 k-points) and 11 s (288 k-points) on 4 vCPUs (AMD EPYC).", "r²SCAN single point with band energies, 2 runs (6 atoms, 72 k-points): 5 s (bands at 21 k-points) and 14 s (bands at 154 k-points) on 4 vCPUs (AMD EPYC).", "r²SCAN+SOC single point with band energies, 7 runs (6 atoms, 72 k-points): from 7 s (bands at 26 k-points) to 26 s (bands at 150 k-points) on 16 vCPUs (Intel Xeon), summing to 1.9 min.", "r²SCAN+SOC single point with band energies (6 atoms, 72 k-points, bands at 19 k-points): 17 s on 4 vCPUs (Intel Xeon).", "Gaussian-process model of a hybrid's correction to the bands, 3 runs: 2 s each on 4 vCPUs (AMD EPYC), summing to 6 s.", "HSE06+SOC single point with band energies, 2 runs (6 atoms, 64 k-points, light settings): 31 s (bands at 18 k-points) and 1.9 min (bands at 23 k-points) on 16 vCPUs.", "BoltzTraP2, band interpolation and Boltzmann transport (6 atoms, 8 bands, 614 irreducible k-points): 7 s on 4 vCPUs (AMD EPYC).", "BoltzTraP2, band interpolation and search for valleys (6 atoms, 8 bands, 614 irreducible k-points): 5 s on 4 vCPUs (AMD EPYC).", "Together these used 75 vCPU-minutes."]}}